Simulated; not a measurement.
{"fragment": "CO2", "formula": "CO2", "covered_by": "CO*, 6 in the cell, or 5.8 a nm²", "face": "Ir(111)", "about": "Part of a network of reactions for the thermal atomic layer deposition of Ir on itself. The slab was cut from the crystal at rev-vdW-DF2's lattice (a = 3.859 Å), and is 11.1 Å thick, with its lowest 67% of atoms held. In rev-vdW-DF2's tests of this slab with Cl, CO and an adatom, a finer k-mesh than the energies' moved an energy of adsorption by up to 0.02 eV (1.0%), a wider cell (where the site was the same) by 0.05 eV (2.3%), and more held layers by 0.06 eV (2.9%), where the percentages are of those energies' mean size.", "method": "Plane-wave PAW DFT in our DFT code. rev-vdW-DF2 made the structures and vibrations, from starts that learned potentials proposed, and r²SCAN+rVV10, optB88-vdW and RPBE are single points on those structures. optB88-vdW is close kin to rev-vdW-DF2, so their agreement shows little. RPBE has no dispersion, so it binds large fragments too weakly, to the slab and to each other. A star marks what is adsorbed. Energies are electronic, with no zero-point energy unless they say so. PET-MAD ran with D3 dispersion. The slab is Ir96, with its lowest 64 atoms held, in a cell of 1.03 nm² by 30 Å, with a dipole correction. Its k-mesh is 2×2 shifted for structures and 3×3 shifted for energies, which are extrapolated from a Gaussian smearing of 0.2 eV. Each energy had a search for lower electronic states. rev-vdW-DF2's also tested for a magnet, and the other methods have spin only where it found one. In a bond or a structure the slab's atoms are marked (s) and the layer's (l), and z is from the slab's highest atom under the layer alone. Atoms count as bonded within 1.22 times the sum of their covalent radii plus 0.1 Å, and hollows of different stacking aren't told apart. Wavenumbers are with the slab held still, so by the reduced mass the stretch of a bond to one of its atoms is too low, by up to about half where that atom is much the lighter. The layer is held still too, so the stretch of a heavy atom's bond to one of its light atoms can be several times too low. The layer's copies are spectators, and whatever the equation names is added to them. Every structure has that same count, which stay whole on the slab but are arranged anew, and its energy is taken against the layer alone, as its own search arranged it, which needn't be the lowest way. What is added can squeeze the spectators into the rest of a small cell, which can cost more than on a wide face at this coverage. Only a metal atom that is added, bare or in a complex, may bond to spectators, and not if one of its ligands is their like. Any other bond to one counts as another species, and so as another step. Whether such a layer would form, or last at a process's temperature, isn't tested here.", "the_layer_alone_in_rev-vdW-DF2": {"copies_by_their_bonds": {"C to 1 Ir": 6}}, "known_errors": ["Against 9 binding energies of H, O and small molecules on Ru, Rh and Ir, derived from measurements, the mean absolute error was 0.33 eV (29% of the mean size) in rev-vdW-DF2, 0.49 (43%) in r²SCAN+rVV10, 0.33 (29%) in optB88-vdW and 0.29 (25%) in RPBE. In rev-vdW-DF2, all of them were too strong. RPBE's error is mostly that of NH₃ and two alkanes, which it binds too weakly or not at all. In rev-vdW-DF2, 7 differences between them of over 0.2 eV (0.61 on average) were 25% off, and 100% had the right sign. So rev-vdW-DF2 missed our pass mark (0.2 eV and 25%, with differences under 50% off and 85% right in sign). Trends between faces are barely tested. No measured case had a halogen, a precursor or a large ligand, or was on Mo or a compound.", "That check is of clean faces. Among spectators only two values were checked, water's binding among O on Ru and CO's barrier to burning among O on Rh (with 0.44 of a layer, against the measured 0.5), and the mean absolute error was 0.18 eV (20% of the mean size) in rev-vdW-DF2, 0.33 (37%) in r²SCAN+rVV10, 0.18 (21%) in optB88-vdW and 0.27 (30%) in RPBE. These are too few for a pass.", "A lower arrangement may exist. A fragment that is no step's reactant has seldom had such a start.", "Of 161 random states and tops on covered faces, a search twice as long from another seed found one lower by over 0.1 eV for 29 (18%), by 1.12 eV at most, and only a higher one for 25. It found one for 1 of the 2 that had none.", "In 14 random cases with no spin in the narrower cells, VASP's r²SCAN+rVV10 gave the saddles' heights over their two ends within 0.008 eV of this program's on average (1.0% of their mean size), and 0.04 eV at worst."], "search": "The learned potential PET-MAD relaxed 72 starts, and then 32 changes to the lowest. Another learned potential relaxed the lowest again. DFT relaxed 5 of the proposed structures.", "reaction": "CO2(g) → CO2*", "its_energy_eV": {"covered": {"rev-vdW-DF2": -0.22, "r²SCAN+rVV10": -0.29, "optB88-vdW": -0.3, "RPBE": 0.06, "range": "0.36 eV, 166% of their mean size (0.08 eV without RPBE)", "signs": "differ, but only by RPBE's"}, "clean": {"rev-vdW-DF2": -0.17, "r²SCAN+rVV10": -0.26, "optB88-vdW": -0.22, "RPBE": 0.1}}, "rise_from_the_clean_face_eV": {"rev-vdW-DF2": -0.05, "r²SCAN+rVV10": -0.02, "optB88-vdW": -0.07, "RPBE": -0.05, "range": "0.05 eV, of values near zero (0.05 eV without RPBE)", "signs": "too near zero to tell"}, "in_rev-vdW-DF2": {"bonded": "it lies clear of the slab", "bonded_on_the_clean_face": "no bond to the slab", "bonds_to_the_slab_Å": "none, and the nearest contact is 3.69 Å", "own_bonds_Å": {"O1–C2": 1.17, "C2–O3": 1.17}, "bader_charge_e": -0.01, "bader_charges_e": {"O1": -1.12, "C2": 2.18, "O3": -1.07}, "work_function_eV": {"the_layer_alone": 6.11, "with_it": 6.1}, "wavenumbers_cm-1": "6 21 40 59 67 633 634 1318 2345", "to_the_nearest_spectators_Å": ["O1–O(l) 3.20", "C2–O(l) 3.23", "C2–O(l) 3.23"], "structure_Å": "O1 0.00 0.00 3.11; C2 -0.36 0.26 4.19; O3 -0.72 0.52 5.27; O(l) 2.59 -1.88 2.97; O(l) -2.94 -1.27 2.99; O(l) 0.29 3.19 2.98"}, "run_times": ["a search for a fragment's layers with the learned potential PET-MAD (136 atoms): 3,047 s on 16 vCPUs (AMD EPYC).", "anneals by molecular dynamics, and relaxations with a learned potential, and not DFT (108 atoms): 97 s on one shared H100.", "relaxations with a learned potential, and not DFT, 2 runs (108 to 111 atoms): 1 s each on one shared H100.", "rev-vdW-DF2 relaxation of a slab in our DFT code, 9 runs (108 to 111 atoms): 97 to 629 s each on 16 vCPUs (AMD EPYC, Intel Xeon).", "rev-vdW-DF2 single point on a slab in our DFT code, with a search for lower electronic states, 4 runs (108 to 111 atoms): 56 to 766 s each on 16 vCPUs (AMD EPYC, Intel Xeon).", "a search for a fragment's poses with the learned potential PET-MAD (99 atoms): 203 s on 16 vCPUs (AMD EPYC).", "a search for a fragment's poses among spectators with the learned potential PET-MAD (111 atoms): 326 s on 16 vCPUs (AMD EPYC).", "r²SCAN+rVV10 single point on a slab in our DFT code, with a search for lower electronic states, 2 runs (108 to 111 atoms): 286 to 395 s each on 16 vCPUs (AMD EPYC).", "optB88-vdW single point on a slab in our DFT code, with a search for lower electronic states, 2 runs (108 to 111 atoms): 101 to 122 s each on 16 vCPUs (AMD EPYC).", "RPBE single point on a slab in our DFT code, with a search for lower electronic states, 2 runs (108 to 111 atoms): 79 to 135 s each on 16 vCPUs (AMD EPYC, Intel Xeon).", "rev-vdW-DF2 force constants of an adsorbate by finite differences in our DFT code (111 atoms): 2,516 s on 16 vCPUs (Intel Xeon)."]}